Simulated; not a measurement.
{"material": "amorphous Sn₀.₉Ti₀.₁O₂ on Si", "family": "amorphous insulators on silicon, germanium and other cubic channels", "design": {"channel": "Si", "host": "Sn", "guest": "Ti", "share": 0.1, "nitrogen": 0}, "what": "one cell of amorphous Sn₀.₉Ti₀.₁O₂", "formula": "Sn33Ti4O74", "method": "Quenched from the melt with the learned potential PET-MAD, which also gave the vibrations, and relaxed with its cell in r²SCAN (our DFT code). The gap with vibrations is from one snapshot, so its difference from the gap at rest is noisy. A gap is at Γ. It passes over one filled level for every 20 anions, and up to as many empty ones that are spread over fewer than ten atoms. The optical permittivity is from r²SCAN in VASP.", "check_against_measurements": {"summary": "This method failed its check, against internal photoemission from one group on 12 channels and photoemission from seven groups on silicon. Between channels, a change in the insulator's conduction edge over the channel's valence edge was 0.68 eV off (root mean square), where 0.5 was allowed and predicting no change gives 0.70. A change of insulator was 0.69 eV off for electrons, against 0.64, and 0.87 for holes, against 0.92. Without silica, both were about twice as far off as predicting no change. Against internal photoemission, the conduction edges of insulators other than silica lay 0.5 eV too low on silicon, on average, and 0.5 eV too high on germanium. Barriers for holes were 0.7 eV too high on average, and Al₂O₃'s and HfO₂'s on silicon 0.9 to 2.3 eV too high. Nine of the alloy channels weren't compared, SiGe among them. The channel's gap, which the barrier for electrons subtracts, is unchecked, as are the density, the permittivity and the bonds.", "properties": {}}, "caveats": ["By our own rule, a cell is partly crystallised if its cations' strongest Bragg peak is over half a perfect crystal's. Glassy ones have 0.15 to 0.4 of it, and some lie between.", "The hybrid's gaps of these glasses can miss those of real films by about 2 eV either way. Silica's is 9.9 eV against a measured 8.9 (Afanas'ev and Stesmans, 2000)."], "quench_ps": 14.1, "partly_crystallised": false, "density_g_cm3": 5.744, "optical_permittivity_zz": 4.099, "gap_ev": {"r2scan": 1.661, "hse06": 2.69, "dielectric_dependent_pbe0": 3.367, "dielectric_dependent_pbe0_with_vibrations": 3.265}, "cations": {"Sn": {"anions_around": 5.515, "median_bond_angstrom": 2.056}, "Ti": {"anions_around": 5.5, "median_bond_angstrom": 1.957}}, "largest_force_left_ev_angstrom": 0.028, "structure_from_learned_potential": {"lattice_angstrom": [[11.576, 0.0, 0.0], [0.0, 11.576, 0.0], [0.0, 0.0, 11.576]], "sites_fractional": [["Sn", 0.9823, 0.935, 0.6042], ["O", 0.337, 0.1883, 0.3461], ["O", 0.9524, 0.7633, 0.9865], ["Sn", 0.1445, 0.9861, 0.0812], ["Sn", 0.5433, 0.4343, 0.6777], ["Ti", 0.9159, 0.5379, 0.6776], ["O", 0.0644, 0.4895, 0.3304], ["Sn", 0.7871, 0.2515, 0.2599], ["Sn", 0.2811, 0.7975, 0.8986], ["O", 0.379, 0.4408, 0.3879], ["Sn", 0.0491, 0.2917, 0.9673], ["O", 0.3866, 0.8888, 0.2624], ["O", 0.4656, 0.2927, 0.1856], ["Sn", 0.6678, 0.4514, 0.4092], ["Sn", 0.0684, 0.648, 0.4214], ["Sn", 0.6289, 0.1602, 0.8198], ["O", 0.5435, 0.1381, 0.9843], ["O", 0.8701, 0.6244, 0.8171], ["Sn", 0.1992, 0.2132, 0.2385], ["O", 0.6514, 0.8146, 0.6374], ["O", 0.4434, 0.2463, 0.5267], ["O", 0.278, 0.5815, 0.1442], ["O", 0.6544, 0.7494, 0.8919], ["Sn", 0.4242, 0.4607, 0.211], ["O", 0.7644, 0.7396, 0.1591], ["O", 0.0673, 0.5482, 0.7556], ["Sn", 0.245, 0.8313, 0.5889], ["O", 0.2671, 0.7319, 0.7284], ["O", 0.1164, 0.0618, 0.2483], ["O", 0.7938, 0.0785, 0.2165], ["O", 0.1792, 0.6569, 0.9274], ["O", 0.1351, 0.2558, 0.8187], ["O", 0.4762, 0.2873, 0.7415], ["O", 0.6587, 0.3269, 0.8542], ["Ti", 0.4199, 0.1921, 0.0661], ["Sn", 0.5741, 0.5861, 0.948], ["O", 0.4125, 0.9073, 0.9273], ["O", 0.597, 0.4947, 0.251], ["O", 0.025, 0.6005, 0.1158], ["O", 0.1444, 0.284, 0.3971], ["Sn", 0.2292, 0.5424, 0.6888], ["O", 0.7424, 0.6159, 0.3764], ["O", 0.5287, 0.0548, 0.4462], ["O", 0.3485, 0.2648, 0.9537], ["Ti", 0.5044, 0.1786, 0.3254], ["Sn", 0.9324, 0.7493, 0.1571], ["O", 0.7976, 0.6401, 0.6169], ["O", 0.1744, 0.9365, 0.9037], ["O", 0.751, 0.2659, 0.0938], ["O", 0.9828, 0.0825, 0.7143], ["Sn", 0.006, 0.6096, 0.9319], ["O", 0.937, 0.2071, 0.3333], ["O", 0.4383, 0.6404, 0.2899], ["Sn", 0.1348, 0.0736, 0.8006], ["O", 0.0834, 0.7924, 0.5325], ["O", 0.312, 0.4629, 0.8184], ["Sn", 0.4393, 0.0974, 0.6117], ["O", 0.1458, 0.9516, 0.6679], ["O", 0.9635, 0.7399, 0.3253], ["O", 0.5388, 0.7029, 0.0946], ["O", 0.7129, 0.5192, 0.0171], ["O", 0.212, 0.5953, 0.5271], ["O", 0.3454, 0.9688, 0.5353], ["Sn", 0.3012, 0.536, 0.9728], ["O", 0.5317, 0.0441, 0.7394], ["O", 0.9873, 0.9205, 0.1598], ["O", 0.5953, 0.5555, 0.7811], ["O", 0.6621, 0.388, 0.5668], ["O", 0.6368, 0.2748, 0.349], ["Sn", 0.6351, 0.674, 0.2423], ["Sn", 0.2954, 0.3132, 0.475], ["Sn", 0.1205, 0.4695, 0.1687], ["Sn", 0.3102, 0.7436, 0.2144], ["O", 0.4557, 0.4777, 0.035], ["O", 0.2338, 0.3619, 0.63], ["Sn", 0.5532, 0.8458, 0.9919], ["Ti", 0.6829, 0.0819, 0.0754], ["O", 0.2184, 0.6993, 0.3469], ["Sn", 0.3837, 0.5997, 0.4615], ["O", 0.2633, 0.374, 0.202], ["Sn", 0.3069, 0.2897, 0.7855], ["O", 0.3973, 0.521, 0.6216], ["O", 0.9738, 0.2647, 0.5669], ["O", 0.9827, 0.5241, 0.5267], ["Sn", 0.9478, 0.032, 0.2947], ["O", 0.0601, 0.2966, 0.1459], ["O", 0.559, 0.5793, 0.4921], ["Sn", 0.8858, 0.2324, 0.7073], ["O", 0.8586, 0.4074, 0.7186], ["O", 0.2934, 0.1266, 0.7234], ["O", 0.898, 0.2483, 0.8858], ["O", 0.7357, 0.0713, 0.9334], ["O", 0.6056, 0.8019, 0.3755], ["O", 0.9193, 0.9801, 0.4538], ["O", 0.2835, 0.11, 0.1148], ["Sn", 0.6768, 0.7076, 0.5097], ["O", 0.8967, 0.8548, 0.7229], ["O", 0.5417, 0.0991, 0.2055], ["O", 0.8278, 0.3979, 0.3515], ["Sn", 0.9854, 0.3615, 0.4315], ["Sn", 0.7832, 0.3755, 0.9567], ["Sn", 0.4634, 0.8999, 0.4111], ["O", 0.4066, 0.6688, 0.9198], ["O", 0.6439, 0.9336, 0.0974], ["O", 0.2317, 0.8307, 0.0864], ["O", 0.9444, 0.4431, 0.9703], ["O", 0.7377, 0.1588, 0.6869], ["O", 0.3909, 0.766, 0.5074], ["O", 0.1591, 0.4369, 0.9965], ["O", 0.0775, 0.1124, 0.9776], ["Sn", 0.7656, 0.7529, 0.7558]]}, "structure_after_r2scan": {"lattice_angstrom": [[11.559, 0.071, 0.152], [0.071, 11.643, -0.002], [0.152, -0.002, 11.372]], "sites_fractional": [["Sn", 0.9751, 0.9289, 0.6146], ["O", 0.3382, 0.1846, 0.3417], ["O", 0.9752, 0.7714, 0.9809], ["Sn", 0.1455, 0.9899, 0.0804], ["Sn", 0.5586, 0.4283, 0.6962], ["Ti", 0.9148, 0.5378, 0.684], ["O", 0.0719, 0.496, 0.3362], ["Sn", 0.7931, 0.2511, 0.2573], ["Sn", 0.2808, 0.7974, 0.8931], ["O", 0.3992, 0.4246, 0.4004], ["Sn", 0.0465, 0.2926, 0.9672], ["O", 0.4035, 0.8723, 0.2444], ["O", 0.4694, 0.2913, 0.1846], ["Sn", 0.6721, 0.4475, 0.4096], ["Sn", 0.0602, 0.6516, 0.4291], ["Sn", 0.6209, 0.1624, 0.8113], ["O", 0.5423, 0.1367, 0.9796], ["O", 0.8672, 0.6312, 0.8204], ["Sn", 0.1996, 0.2163, 0.2377], ["O", 0.6423, 0.8078, 0.6301], ["O", 0.4431, 0.2273, 0.5255], ["O", 0.2461, 0.5974, 0.1444], ["O", 0.6438, 0.7556, 0.8959], ["Sn", 0.4253, 0.4557, 0.2195], ["O", 0.7766, 0.741, 0.141], ["O", 0.067, 0.5472, 0.7551], ["Sn", 0.2354, 0.819, 0.5631], ["O", 0.2684, 0.735, 0.7177], ["O", 0.1168, 0.0665, 0.2504], ["O", 0.8003, 0.0815, 0.2127], ["O", 0.1802, 0.6566, 0.9168], ["O", 0.1344, 0.2555, 0.8157], ["O", 0.4769, 0.2839, 0.7421], ["O", 0.6531, 0.3324, 0.8486], ["Ti", 0.4191, 0.1948, 0.0637], ["Sn", 0.5696, 0.5946, 0.9527], ["O", 0.4092, 0.9056, 0.9353], ["O", 0.5965, 0.4985, 0.2547], ["O", 0.0049, 0.593, 0.1153], ["O", 0.1463, 0.2859, 0.3994], ["Sn", 0.2347, 0.5501, 0.6925], ["O", 0.7573, 0.6077, 0.3704], ["O", 0.5327, 0.0407, 0.4396], ["O", 0.3468, 0.2688, 0.9528], ["Ti", 0.5082, 0.1762, 0.326], ["Sn", 0.9432, 0.7561, 0.1523], ["O", 0.8023, 0.6436, 0.6158], ["O", 0.1796, 0.9399, 0.8984], ["O", 0.7508, 0.27, 0.0912], ["O", 0.9812, 0.0814, 0.7173], ["Sn", 0.006, 0.6107, 0.9296], ["O", 0.9348, 0.2043, 0.3438], ["O", 0.4011, 0.6207, 0.2958], ["Sn", 0.1361, 0.0729, 0.7928], ["O", 0.0603, 0.7706, 0.5626], ["O", 0.3095, 0.4622, 0.8229], ["Sn", 0.4356, 0.0769, 0.6045], ["O", 0.1443, 0.9484, 0.6538], ["O", 0.9598, 0.7386, 0.3245], ["O", 0.5419, 0.7019, 0.1041], ["O", 0.7051, 0.5194, 0.0213], ["O", 0.2208, 0.5977, 0.5218], ["O", 0.3401, 0.9589, 0.5193], ["Sn", 0.2966, 0.5394, 0.9783], ["O", 0.5326, 0.0387, 0.7342], ["O", 0.9893, 0.9257, 0.1613], ["O", 0.6038, 0.5627, 0.7843], ["O", 0.6692, 0.3859, 0.57], ["O", 0.6403, 0.2743, 0.3482], ["Sn", 0.6603, 0.6632, 0.2305], ["Sn", 0.2991, 0.3041, 0.4768], ["Sn", 0.1147, 0.4727, 0.1688], ["Sn", 0.2923, 0.7454, 0.227], ["O", 0.4489, 0.4854, 0.0435], ["O", 0.2396, 0.3671, 0.6297], ["Sn", 0.5468, 0.8508, 0.0094], ["Ti", 0.6878, 0.086, 0.0705], ["O", 0.1951, 0.7654, 0.3735], ["Sn", 0.4, 0.5879, 0.4729], ["O", 0.2628, 0.3802, 0.2044], ["Sn", 0.3057, 0.291, 0.7822], ["O", 0.4095, 0.5208, 0.6348], ["O", 0.983, 0.2736, 0.5761], ["O", 0.9792, 0.5215, 0.5295], ["Sn", 0.9494, 0.0333, 0.2998], ["O", 0.0571, 0.2998, 0.1502], ["O", 0.5723, 0.5781, 0.4902], ["Sn", 0.8846, 0.2331, 0.7101], ["O", 0.8517, 0.4103, 0.7319], ["O", 0.2929, 0.1259, 0.7173], ["O", 0.8958, 0.2471, 0.8888], ["O", 0.7362, 0.0821, 0.9242], ["O", 0.6132, 0.7891, 0.3607], ["O", 0.9229, 0.9713, 0.4573], ["O", 0.285, 0.1109, 0.1121], ["Sn", 0.6869, 0.7062, 0.501], ["O", 0.8663, 0.8732, 0.7315], ["O", 0.5476, 0.0977, 0.2038], ["O", 0.834, 0.3975, 0.3464], ["Sn", 0.9872, 0.3634, 0.4336], ["Sn", 0.7807, 0.3805, 0.9498], ["Sn", 0.4698, 0.8882, 0.3994], ["O", 0.4041, 0.6699, 0.9233], ["O", 0.6564, 0.9363, 0.0931], ["O", 0.2224, 0.8328, 0.0917], ["O", 0.942, 0.4433, 0.9644], ["O", 0.7368, 0.1656, 0.6794], ["O", 0.3995, 0.758, 0.5005], ["O", 0.1558, 0.4375, 0.9968], ["O", 0.0782, 0.1148, 0.978], ["Sn", 0.7532, 0.7521, 0.7554]]}, "run_times": ["r²SCAN and HSE06 on the channel's crystal in our DFT code (8 atoms): 26 s on 16 vCPUs (Intel Xeon).", "melt, quench and vibrations of the glass with PET-MAD, 6 runs (111 atoms): 895 to 1,900 s each on 4 vCPUs (AMD EPYC, Intel Xeon).", "r²SCAN relaxation of the glass in our DFT code, 6 runs (111 atoms): 127 to 674 s each on 16 vCPUs (AMD EPYC, Intel Xeon).", "levels of the glass in our DFT code, once with HSE06 and twice with dielectric-dependent PBE0, 6 runs (111 atoms): 401 to 671 s each on 16 vCPUs (AMD EPYC, Intel Xeon).", "melt and quench of the insulator on the channel with PET-MAD, 10 runs (224 atoms): 416 to 1,428 s each on 16 vCPUs (AMD EPYC, Intel Xeon).", "r²SCAN relaxation of the stack in our DFT code, 10 runs (224 atoms): 136 to 316 s each on 16 vCPUs (AMD EPYC, Intel Xeon)."]}